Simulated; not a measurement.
{"formula": "Sc2MnGe2", "space_group": "C2/m", "property": "magnetic ground state among collinear orders", "method": {"name": "r²SCAN", "program": "dft", "known_error": "On metals of V to Ni other than oxides and halides in our tests, it told rightly whether a magnet has a net moment or is an antiferromagnet in 82 of 96, made strong magnets' net moments 14% too large on average, and gave moments to 13 of 22 that have no magnetic order. Its competing phases and elements may have used any of our builds. Put on one zero, their energies agreed within 0.13 meV per atom in nine of ten, but about one magnetic run in fifty ended in another state."}, "notes": ["The moments are spins alone, and a site's is that within a sphere whose radius is about 0.4 of its atom's shortest bond.", "A label such as Sc1 counts that element's sites, in the structure's order.", "Plain r²SCAN's moments in the antiferromagnetic metals that we tested were about right where the measured ones are large, but 1 to 2 μB too high where those are about 2 μB or less. Plain r²SCAN also gives moments, small or large, to many metals that have no magnetic order."], "caution": "Some of these results are doubtful; see the notes after them.", "values": {"magnetic_order": "antiferromagnetic", "kind_of_order_is_decided_in_this_method": true, "net_moment_μB_per_formula_unit": 0.0, "site_moments_μB": {"Sc1": [0.08, -0.08], "Sc2": [0.2, -0.2], "Mn": [3.37, -3.37]}, "list_of_orders": [{"order": "the ground state's order (spins opposed in all of the Mn–Mn pairs at 3.08 Å, all at 5.16 Å and all at 6.43 Å)", "energy_meV_per_magnetic_atom": -124}, {"order": "spins opposed in all of the Mn–Mn pairs at 3.08 Å, all at 5.16 Å and none at 6.43 Å", "energy_meV_per_magnetic_atom": -80}, {"order": "spins opposed in none of the Mn–Mn pairs at 3.08 Å, none at 5.16 Å and all at 6.43 Å", "energy_meV_per_magnetic_atom": -27}, {"order": "spins opposed in all of the Mn–Mn pairs at 3.08 Å, none at 5.16 Å and all at 6.43 Å", "energy_meV_per_magnetic_atom": -26}, {"order": "parallel spins", "energy_meV_per_magnetic_atom": 0}]}, "structure": {"cell": {"a": 10.419, "b": 4.074, "c": 9.642, "beta": 117.5}, "sites": [["Sc", "4i", 0.0075, 0, 0.1776], ["Sc", "4i", 0.1829, 0, 0.6055], ["Mn", "4i", 0.2799, 0, 0.136], ["Ge", "4i", 0.3623, 0, 0.9276], ["Ge", "4i", 0.4743, 0, 0.6165]], "relaxed_in": "r²SCAN", "starting_structure": "a calculated one from the Open Quantum Materials Database"}, "ground_state": {"method": "r²SCAN", "program": "dft", "energy_above_hull_meV_per_atom": 24}, "notes_on_the_results": {"notes": ["By their coarse meshes of k-points, the list's energies can be several meV off.", "Spins are opposed in all of the Mn–Mn pairs at 3.15 Å and in none at 4.07 Å. The spins form alternating (001) layers, 2.3 to 6.2 Å apart.", "This is the lowest state found from 12 collinear starts. The list's distances and energies, per Mn, are from rougher runs with fewer k-points, on the structure relaxed from parallel spins. With the two compared states relaxed and with the full k-points, this state lies 146 meV per Mn below parallel spins. The list leaves out further states, from +1.7 up."]}}